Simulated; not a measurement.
{"series": "SiHCl3* → SiCl3* + H* on NiSi(111)", "what_changes": "the layer that covers the face", "about": "These values are gathered from the members' own records, and the series may have further members that aren't given here. A pair of members is compared in the methods that have both. The methods disagree on it if two put it in opposite orders, each by more than any stated margin, and it's otherwise too close to tell if one is within that margin. Signs are counted likewise. A percentage is null where the mean size is within the margin. Agreement between methods doesn't show that they're right.", "quantities": [{"quantity": "the top above the free molecule, in eV", "methods_and_checks": ["Plane-wave PAW DFT. rev-vdW-DF2 made the structures and vibrations, from starts that learned potentials proposed, and r²SCAN+rVV10, optB88-vdW and RPBE are single points on those structures. optB88-vdW is close kin to rev-vdW-DF2, so their agreement shows little. RPBE has no dispersion, so it binds large fragments too weakly, to the slab and to each other. A star marks what is adsorbed. Energies are electronic, with no zero-point energy unless they say so. PET-MAD ran with D3 dispersion. A covered cell keeps its whole layer, and no barrier to getting through that is counted. Against 15 barriers of small molecules on Ru, Rh, Ir and NiAl, derived from measurements (three are those of functionals that match molecular beams, one of them RPBE), the mean absolute error was 0.41 eV (46% of the mean size) in rev-vdW-DF2, 0.50 (55%) in r²SCAN+rVV10, 0.35 (39%) in optB88-vdW and 0.16 (18%) in RPBE. On average rev-vdW-DF2 put the 7 from the gas 0.56 eV (77%) too low, the 5 splittings on the surface 0.29 eV (31%) too low and the 3 recombinations 0.28 eV (22%) too high. In rev-vdW-DF2, 29 differences between them of over 0.2 eV (0.87 on average) were 58% off, and 86% had the right sign. So rev-vdW-DF2 missed our pass mark (0.2 eV and 25%, with differences under 50% off and 85% right in sign). RPBE met it. Trends between faces are barely tested. No measured case had a halogen, a precursor or a large ligand, or was on Mo or a silicide. That check is of clean faces. Among spectators only two values were checked, water's binding among O on Ru and CO's barrier to burning among O on Rh (with 0.44 of a layer, against the measured 0.5), and the mean absolute error was 0.18 eV (20% of the mean size) in rev-vdW-DF2, 0.33 (37%) in r²SCAN+rVV10, 0.18 (21%) in optB88-vdW and 0.27 (30%) in RPBE. These are too few for a pass."], "members": [{"member": "none", "rev-vdW-DF2": -0.11, "r²SCAN+rVV10": -0.15, "optB88-vdW": -0.13, "RPBE": 0.72}, {"member": "iPr-dad*, 1 in the cell, or 0.6 a nm² (iPr-dad is 1,4-diisopropyl-1,4-diazabutadiene, C8H16N2)", "rev-vdW-DF2": -0.24, "r²SCAN+rVV10": -0.26, "optB88-vdW": -0.32, "RPBE": 0.64}, {"member": "iPr-amd*, 2 in the cell, or 1.3 a nm² (iPr-amd is N,N'-diisopropylacetamidinate, C8H17N2)", "note": "Its own record lists doubts. ", "rev-vdW-DF2": 0.05, "r²SCAN+rVV10": -0.03, "optB88-vdW": -0.06, "RPBE": 1.42}, {"member": "CH2CHCH2*, 2 in the cell, or 1.7 a nm²", "note": "Its own record lists doubts.", "rev-vdW-DF2": -0.27, "r²SCAN+rVV10": -0.34, "optB88-vdW": -0.32, "RPBE": 0.7}, {"member": "(Cp)*, 3 in the cell, or 1.9 a nm² (Cp is cyclopentadienyl, C5H5)", "note": "The saddle's mode hardly changes the reacting Si–H distance, so it's mainly another motion, such as a turn, a slide or an approach to the slab.", "rev-vdW-DF2": -0.24, "r²SCAN+rVV10": -0.27, "optB88-vdW": -0.4, "RPBE": 0.61}, {"member": "(EtCp)*, 3 in the cell, or 1.9 a nm² (EtCp is ethylcyclopentadienyl, C7H9)", "note": "The saddle's mode hardly changes the reacting Si–H distance, so it's mainly another motion, such as a turn, a slide or an approach to the slab. Its own record lists doubts.", "rev-vdW-DF2": -0.22, "r²SCAN+rVV10": -0.23, "optB88-vdW": -0.33, "RPBE": 0.67}, {"member": "Me-amd*, 3 in the cell, or 1.9 a nm² (Me-amd is N,N'-dimethylacetamidinate, C4H9N2)", "note": "Its own record lists doubts. ", "rev-vdW-DF2": -0.08, "r²SCAN+rVV10": 0.0, "optB88-vdW": -0.18, "RPBE": 0.46}, {"member": "acac*, 3 in the cell, or 1.9 a nm² (acac is acetylacetonate, C5H7O2)", "rev-vdW-DF2": -0.06, "r²SCAN+rVV10": -0.12, "optB88-vdW": -0.14, "RPBE": 1.23}, {"member": "PF3*, 3 in the cell, or 2.6 a nm²", "rev-vdW-DF2": 0.45, "r²SCAN+rVV10": 0.41, "optB88-vdW": 0.35, "RPBE": 1.74}, {"member": "Si*, 3 in the cell, or 2.6 a nm²", "rev-vdW-DF2": 0.03, "r²SCAN+rVV10": 0.06, "optB88-vdW": 0.0, "RPBE": 0.98}, {"member": "Cl*, 8 in the cell, or 6.9 a nm²", "note": "Its own record lists doubts. ", "rev-vdW-DF2": 0.72, "r²SCAN+rVV10": 0.71, "optB88-vdW": 0.69, "RPBE": 2.19}, {"member": "Ni*, 9 in the cell, or 7.8 a nm²", "note": "On the lowest proposed path DFT found no saddle, and its start relaxed straight to the products. Its own record lists doubts.", "rev-vdW-DF2": -1.49, "r²SCAN+rVV10": -1.83, "optB88-vdW": -1.43, "RPBE": -0.44}, {"member": "CO*, 10 in the cell, or 8.6 a nm²", "note": "Its own record lists doubts.", "rev-vdW-DF2": 1.54, "r²SCAN+rVV10": 1.54, "optB88-vdW": 1.46, "RPBE": 3.25}], "agreement": {"margin": 0.05, "all methods but RPBE": {"on_each_member's_sign": {"agree": 10, "disagree": 0, "too_close_to_tell": 3}, "on_each_pair's_order": {"agree": 67, "disagree": 1, "too_close_to_tell": 10}}, "all methods": {"on_each_member's_sign": {"agree": 4, "disagree": 8, "too_close_to_tell": 1}, "on_each_pair's_order": {"agree": 60, "disagree": 10, "too_close_to_tell": 8}}, "r²SCAN+rVV10 against rev-vdW-DF2": {"on_each_member's_sign": {"agree": 10, "disagree": 0, "too_close_to_tell": 3}, "on_each_pair's_order": {"agree": 67, "disagree": 0, "too_close_to_tell": 11}, "mean_difference": -0.0454, "mean_absolute_difference_as_percent_of_the_mean_size": 14.7, "mean_absolute_difference_in_changes_between_members_as_percent_of_their_mean_size": 13.1}, "optB88-vdW against rev-vdW-DF2": {"on_each_member's_sign": {"agree": 11, "disagree": 0, "too_close_to_tell": 2}, "on_each_pair's_order": {"agree": 68, "disagree": 0, "too_close_to_tell": 10}, "mean_difference": -0.0685, "mean_absolute_difference_as_percent_of_the_mean_size": 18.4, "mean_absolute_difference_in_changes_between_members_as_percent_of_their_mean_size": 8.8}, "RPBE against rev-vdW-DF2": {"on_each_member's_sign": {"agree": 4, "disagree": 7, "too_close_to_tell": 2}, "on_each_pair's_order": {"agree": 61, "disagree": 5, "too_close_to_tell": 12}, "mean_difference": 1.08, "mean_absolute_difference_as_percent_of_the_mean_size": 256.2, "mean_absolute_difference_in_changes_between_members_as_percent_of_their_mean_size": 52.8}}}]}